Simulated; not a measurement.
{"formula": "SrCa2RhO6", "space_group": "P2_1/c", "property": "magnetic ordering temperature, exchange couplings and magnons", "method": {"name": "r²SCAN fit to collinear orders' energies, with a classical Monte Carlo", "program": "The DFT code and UppASD 6.0.2", "known_error": "On insulators in our tests, it came within a quarter of the measured ordering temperature for 8 of 17, and was mostly too high."}, "notes": ["The couplings are from the energies of collinear orders, with the relaxed crystal held. 17 runs were made, in cells of up to 40 atoms. The k-meshes have 36 to 72 points.", "The magnons are from linear spin-wave theory without anisotropy.", "The Curie–Weiss temperature is much rougher than an ordering temperature, and can have the wrong sign where couplings compete.", "A coupling's neighbours are the number of such pairs that an atom of its first site has, on average.", "With the same couplings, quantum spins S would have mean-field and Curie–Weiss temperatures (S + 1)/S times as large as these classical ones.", "The remaining notes are on the crystal's structure and ground state.", "r²SCAN can choose the wrong magnetic order, or give one to a crystal that really has none."], "caution": "Some of these results are doubtful; see the notes after them.", "values": {"neel_temperature_K": 16, "mean_field_temperature_K": 32, "curie_weiss_temperature_K": -49, "model_keeps_the_order": true, "magnon_bandwidth_meV": 7.0, "fastest_magnon_speed_km_per_s": 5.2, "slowest_magnon_speed_km_per_s": 0.85, "mean_spins_with_what_they_induce_μB": {"Rh": 3.0}, "chief_couplings": [{"pair": "Rh–Rh", "distance_Å": 5.55, "neighbours": 2, "spins": "opposed", "J_meV": -3.17}, {"pair": "Rh–Rh", "distance_Å": 5.73, "neighbours": 4, "spins": "parallel", "J_meV": -0.26}, {"pair": "Rh–Rh", "distance_Å": 5.79, "neighbours": 4, "spins": "opposed", "J_meV": -0.97}, {"pair": "Rh–Rh", "distance_Å": 6.02, "neighbours": 2, "spins": "parallel", "J_meV": -0.58}, {"pair": "Rh–Rh", "distance_Å": 8.12, "neighbours": 2, "spins": "opposed", "J_meV": 0.2}, {"pair": "Rh–Rh", "distance_Å": 8.18, "neighbours": 2, "spins": "opposed", "J_meV": -0.36}]}, "structure": {"cell": {"a": 5.547, "b": 6.015, "c": 9.762, "beta": 123.75}, "sites": [["Sr", "2a", 0, 0, 0], ["Ca", "4e", 0.2172, 0.0513, 0.7293], ["Rh", "2d", 0.5, 0, 0.5], ["O", "4e", 0.1741, 0.1616, 0.4634], ["O", "4e", 0.2505, 0.7394, 0.4045], ["O", "4e", 0.4099, 0.0889, 0.285]], "relaxed_in": "r²SCAN", "starting_structure": "a calculated one from the Alexandria database"}, "ground_state": {"method": "r²SCAN", "program": "dft", "energy_above_hull_meV_per_atom": 89, "magnetic_order": "antiferromagnetic"}, "notes_on_the_results": {"notes": ["They are fitted to E = −Σ J e·e over pairs of unit vectors, so a positive J favours parallel spins. There are 6 couplings, out to 8.2 Å, which take in those of longer bonds. The fit has no separate term for one bond within that reach, at 8.18 Å, so its coupling is either missing or taken in by others. The fit misses the energies by 0.22 meV per spin, where those energies span 11 meV per spin. So large a misfit could hide weak couplings that matter, so the results are rough.", "All of one atom's couplings add up to: Rh +8.32 meV. In such a sum each counts as positive where it favours this order. In the model, parallel spins lie 11 meV per spin above this order, with the structure held.", "In the model this order is stable against every small turn, so no spiral, canting or other order lies lower.", "The remaining notes are on the crystal's structure and ground state.", "Without a U, the gap in r²SCAN of a compound with moments on an open d shell can be several times too narrow.", "The ground state leaves out spin–orbit coupling, which is strong on Rh, and can change or remove the moments, and with them the order and any gap."]}, "run_times": {"this_property": ["r²SCAN single point, 17 runs (spin-polarised): from 7 s (20 atoms, 72 k-points) to 43 s (40 atoms, 40 k-points) on 16 vCPUs, summing to 7.3 min.", "UppASD, classical Heisenberg Monte Carlo temperature scan with the model's ground state and spin waves (4 spins and 32 couplings per cell, supercells of some thousands of spins): 37 s on 16 vCPUs (AMD EPYC).", "Together these used 2.1 vCPU-hours."]}}